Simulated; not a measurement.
{"formula": "CeUSbN2", "space_group": "I4mm", "property": "altermagnetism and spin splitting", "method": {"name": "r²SCAN", "program": "dft", "known_error": "Its classing of a given order agreed with a second analysis for all 137 antiferromagnets in our tests, so it is as sure as the calculated order and structure."}, "notes": ["The values leave out spin–orbit coupling.", "The remaining notes are on the crystal's structure and ground state.", "r²SCAN leaves the 4f electron of trivalent Ce at the Fermi level, which can make an insulator a metal. A partly filled 4f shell has several states in r²SCAN, and a calculation can end in one that is up to 0.1 eV per atom above the lowest.", "A partly filled 5f shell has several states in r²SCAN, and a calculation can end in one that is up to 0.1 eV per atom above the lowest, with another gap and another ranking of the magnetic orders. In our tests, r²SCAN's volumes for metals with moments on uranium ran from 4% too small to 7% too large. In our tests against measurement, r²SCAN bound U₂N₃ too strongly, by 0.12 to 0.15 eV per atom, though it had UN's formation energy right.", "The moments on uranium are the spins alone, without the orbital moment, which opposes the spin and is usually as large or larger. The real moments on uranium, and their order, may be quite different, and in many such metals they vanish.", "DFT can miss strong correlation in the 5f bands of uranium, so the real states at the Fermi level may be quite different.", "The ground state's two gaps alone don't show whether spin–orbit coupling has inverted the bands.", "r²SCAN can give a metal moments that are too large, or that the real one lacks, and can choose the wrong order."], "caution": "The crystal's structure or ground state is in some doubt; see the notes after the results.", "values": {"is_altermagnet": false, "largest_spin_moment_within_a_sphere_μB": 1.05}, "structure": {"cell": {"a": 3.907, "c": 12.713}, "sites": [["Ce", "2a", 0, 0, 0], ["U", "2a", 0, 0, 0.3192], ["Sb", "2a", 0, 0, 0.6597], ["N", "4b", 0, 0.5, 0.3993]], "relaxed_in": "r²SCAN", "starting_structure": "a calculated one from the Alexandria database"}, "ground_state": {"method": "r²SCAN", "program": "dft", "energy_above_hull_meV_per_atom": 0, "magnetic_order": "antiferromagnetic"}, "notes_on_the_results": {"notes": ["In the calculated order, spins are parallel out to 5.52 Å, and opposed in all of the U–U pairs at 6.93 Å and in none at 7.81 Å. The real crystal's pattern can be another.", "It isn't an altermagnet, since a translation takes one spin's atoms to the other's, which makes the two spins' bands the same at every k-point. None of the orders that were searched is one.", "The remaining notes are on the crystal's structure and ground state.", "The ground state's bands, in r²SCAN, touch or overlap only slightly, and that functional can close a real gap."]}}